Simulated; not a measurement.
{"film": "amorphous In₂O₃", "defect": "one added H", "method": "Plane-wave PAW DFT in VASP 6.6.1, with the potentials In_d, Ga_d_GW, Zn, O and H, at 450 eV, in a periodic amorphous cell of about 72 metal atoms, made self-consistent at the one k-point (¼, ¼, ¼). Each run begins with a rough one in PBEsol, which in a charged cell gives a BRMIX warning, as it starts from neutral atoms. Every run is a single point at a structure that r²SCAN relaxed in our DFT code, in a cell that a learned potential had quenched. A defect's structure is a minimum from a search about one site. It needn't be the lowest there, nor its charge the stable one. The cell has one defect for about 100 O, and a uniform background cancels any charge. Its O are matched to the perfect film's by the least movement, which also names any vacant site, and a distance from the defect is from the nearest of that site and its H. r²SCAN and LAK are meta-GGAs, and HSE06 is a screened hybrid. A quadrupole coupling, as NMR sees it, is C_Q = eQV_zz/h, where V_zz is the largest principal value in size of the electric field gradient at the nucleus, with the atoms at rest and no spin. η is that tensor's asymmetry, from 0 to 1, and near 1 the sign of C_Q means little. Q is 2.85783 for ²H, −25.58 for ¹⁷O, 772 for ¹¹⁵In, 107 for ⁷¹Ga and 122 for ⁶⁷Zn, in mb (Pyykkö, Mol. Phys. 116, 1328, 2018), the last good to 8%. The cores are frozen, so their polarisation is left out. The atoms described are any H, any hydroxyl's O, the nearest metal to any H on metal and, where electrons are trapped, the nearby metal or pair of metals whose spheres gain most s electrons in r²SCAN. Beside an H, those must also match the metals that hold the electrons in our DFT code. If that leaves no O or no metal, the most changed one is added, which is that within 4 Å whose 1s level the defect moves most, up or down. In, Ga and Zn count as bonded to O within 2.65, 2.35 and 2.5 Å, and to H within 2.45, 2.2 and 2.25, and H to O within 1.3.", "film's_making": "The film is modelled by 7 cubic, periodic and stoichiometric cells of 180 atoms, with no surface and no hydrogen of their own. A learned potential cooled each from a melt, at 30 K/ps from 1,900 to 700 K, at no pressure. Most compositions were cooled more slowly, but those like this one then tend to crystallise. 5 more of this film's cells were dropped for beginning to crystallise. r²SCAN relaxed the cells to zero pressure, though a cube keeps a shear stress of about 1 GPa, and aged them: it put a vacancy (neutral, and +2) or a proton at each O, or a hydride beside each metal atom, relaxed, undid that and relaxed again, and kept any form that was over 0.04 eV lower with no O–O or metal–metal bond. A wider search can still find lower ones. A sputtered or ALD film isn't made so, and its structure may differ.", "known_errors": "Against PySCF's r²SCAN with all electrons in 11 small molecules, the gradients at In, Ga and Zn were on average 10 to 12% too small with the usual potentials, and 2 to 4% with semicore ones, which free the next s and p shells. With either they were about 4% too small at O, and 3% too large at H. In four cells of amorphous InGaZnO₄, semicore potentials raised In's by 10%, Ga's by 9% and Zn's by 4%. No value here is corrected for that. In five defects' cells with the usual potentials, a cutoff of 600 eV or four k-points moved an element's in r²SCAN by under 1% on average. No larger cell was tried, and no second code has repeated a film.", "lab_check": "Against seven measured couplings of Zn, Ga and O in crystalline oxides and hydroxides, r²SCAN's median miss was 20%, which misses our bar of 15%, LAK's 20% and HSE06's 18%. r²SCAN's were 20 to 26% too small at three Ga, 43% at the one Zn, and up to 17% too large at three O. With semicore potentials, which we tried afterwards, its median miss was 18%. We found none at In or H, or in a film.", "series": "Quadrupole couplings: added H atoms in amorphous In₂O₃", "cell": {"name": "cell 7, site 78", "atoms_with_no_defect": "In72 O108", "side_Å": 13.59, "film's_density_g/cm³": 6.77}, "charge": "−1", "hydrogen_is": "a hydroxyl", "atoms_within_4_Å_of_the_defect_or_described_below,_by_their_numbers_in_this_cell,_xyz_in_Å": "H 180: 0.00 0.00 0.00; O 107: 0.57 0.11 -0.78; O 109: 1.03 0.73 1.97; O 78: -1.93 1.52 0.14; In 28: 2.56 -0.17 0.45; In 3: -0.53 2.24 -1.33; O 74: -1.42 -2.11 -1.16; In 44: -2.65 -0.21 -0.96; In 15: 0.56 -2.06 -1.87; In 68: -0.55 2.19 1.75; O 127: -2.45 -1.04 1.06; In 53: -1.05 -2.62 0.94; O 114: 2.08 -2.16 -0.38; O 160: 0.58 3.09 0.11; O 97: -1.46 0.91 -2.70; O 179: 0.35 -2.34 2.50; O 90: 3.25 1.23 -1.01; In 40: 1.37 -0.78 3.54; O 88: 2.96 -1.45 2.19; O 95: 0.88 -1.23 -3.67; O 154: -2.15 1.53 3.00; In 63: 0.42 0.77 -3.98; In 62: 2.56 2.46 -2.63", "about_this_form": ["A wider search in r²SCAN has since found a lower form at this site and charge.", "Its H is bonded as at charge +1, and metals nearby trap the two further electrons. Except in Ga-rich films with no In, such forms nearly always lie over their site's form at +1 in HSE06, even with the Fermi level at the conduction edge.", "The film doesn't go back once this defect is undone, so its changes include a lasting rearrangement."], "nuclei": [{"nucleus": "²H of atom 180", "is": "a hydroxyl's H", "neighbours_(and_how_many_O_each_metal_has)": "nearest O at 0.969 and 2.34 Å; its O has In at 2.35 Å (7 O), In at 2.43 Å (5 O), In at 2.46 Å (5 O)", "C_Q_MHz": {"r²SCAN": 0.298, "LAK": 0.298, "HSE06": 0.3}, "η": {"r²SCAN": 0.03, "LAK": 0.03, "HSE06": 0.03}}, {"nucleus": "¹⁷O of atom 107", "is": "a hydroxyl's O", "neighbours_(and_how_many_O_each_metal_has)": "In at 2.35 Å (7 O), In at 2.43 Å (5 O), In at 2.46 Å (5 O); H at 0.969 Å", "from_the_defect_Å": 0.97, "in_the_perfect_film": "In at 2.02 Å (5 O), In at 2.03 Å (5 O), In at 2.12 Å (5 O)", "moved_from_there_Å": 2.57, "in_the_perfect_film_in_r²SCAN": {"C_Q_MHz": 5.33, "η": 0.54}, "C_Q_MHz": {"r²SCAN": -6.76, "LAK": -7.19, "HSE06": -6.7}, "η": {"r²SCAN": 0.27, "LAK": 0.23, "HSE06": 0.28}}, {"nucleus": "¹¹⁵In of atom 63", "is": "a metal with a share of the trapped electrons", "neighbours": "O at 2.07, 2.19 and 2.27 Å; nearest metal In at 3.05 Å", "from_the_defect_Å": 4.07, "in_the_perfect_film": "O at 2.02, 2.06, 2.13, 2.18 and 2.38 Å; nearest metal In at 3.18 Å", "moved_from_there_Å": 0.54, "s_electrons_gained_in_r²SCAN": 0.15, "in_the_perfect_film_in_r²SCAN": {"C_Q_MHz": 327, "η": 0.75}, "C_Q_MHz": {"r²SCAN": -334, "LAK": -343, "HSE06": -356}, "η": {"r²SCAN": 0.55, "LAK": 0.52, "HSE06": 0.53}}, {"nucleus": "¹¹⁵In of atom 62", "is": "a metal with a share of the trapped electrons", "neighbours": "O at 2.11, 2.12, 2.15 and 2.35 Å; nearest metal In at 3.05 Å", "from_the_defect_Å": 4.42, "in_the_perfect_film": "O at 2.03, 2.10, 2.12, 2.15 and 2.20 Å; nearest metal In at 3.28 Å", "moved_from_there_Å": 0.3, "s_electrons_gained_in_r²SCAN": 0.07, "in_the_perfect_film_in_r²SCAN": {"C_Q_MHz": 262, "η": 0.54}, "C_Q_MHz": {"r²SCAN": -231, "LAK": -224, "HSE06": -243}, "η": {"r²SCAN": 0.48, "LAK": 0.55, "HSE06": 0.51}}], "other_atoms_within_4_Å": {"columns": "the atom (and its neighbours), its distance from the defect in Å, C_Q in MHz in the perfect film in r²SCAN, the same here in r²SCAN, LAK and HSE06, and η here in r²SCAN", "rows": ["O 109 (In4) 2.34 2.11 1.86 1.74 1.96 0.85", "O 78 (In4) 2.46 3.71 4.17 3.80 4.48 0.39", "In 28 (7 O, was 6 O) 2.60 199 188 188 196 0.56", "In 3 (5 O) 2.66 -194 333 327 351 0.95", "O 74 (In4) 2.80 -2.72 -3.21 -3.04 -3.37 0.54", "In 44 (6 O) 2.83 -238 -280 -278 -297 0.42", "In 15 (5 O, was 4 O) 2.84 -201 -170 -169 -181 0.52", "In 68 (6 O) 2.86 137 -101 -100 -106 0.50", "O 127 (In3) 2.86 1.96 2.35 2.20 2.50 0.64", "In 53 (5 O) 2.98 -155 -145 -142 -156 0.25", "O 114 (In4, was In3) 3.02 2.79 1.25 1.15 1.32 0.75", "O 160 (In3) 3.15 -3.28 -3.91 -3.56 -4.17 0.90", "O 97 (In4) 3.20 2.36 1.00 0.92 1.03 0.80", "O 179 (In4) 3.44 -3.09 -3.44 -3.28 -3.61 0.55", "O 90 (In4) 3.62 -1.83 -1.83 -1.59 -1.95 0.36", "In 40 (6 O) 3.88 144 100 100 104 0.45", "O 88 (In4) 3.96 1.74 1.60 1.47 1.68 0.93", "O 95 (In3) 3.97 5.05 4.48 3.94 4.81 0.75", "O 154 (In4) 3.99 -1.60 -1.59 -1.47 -1.69 0.60"]}, "run_times": ["r²SCAN ground state, with core levels and field gradients, in VASP, 2 runs (180 to 181 atoms): 506 to 787 s each on 16 vCPUs (Intel Xeon).", "LAK ground state, with core levels and field gradients, in VASP (181 atoms): 806 s on 16 vCPUs (AMD EPYC).", "HSE06 ground state, with core levels and field gradients, in VASP (181 atoms): 2,400 s on 16 vCPUs (AMD EPYC)."]}